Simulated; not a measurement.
{"formula": "C12H20N2O2S", "space_group": "P2_1", "property": "orbital make-up of the electronic states", "method": {"name": "r²SCAN+rVV10, with Löwdin's projections of the states", "program": "our DFT code", "known_error": "In our tests on 61 crystals, our DFT code and VASP agreed within 0.05 eV on a centre and 1 point on a share nine times in ten, but another choice of orbitals often changes a share by 10 to 60% of itself, and typically moves a centre by 0.1 eV, or by 0.3 for an early metal's d and 0.7 for a metal's p."}, "notes": ["Our DFT code projects the states on free atoms' orbitals, made orthogonal by Löwdin's method, and our own script averages over energy, so counts and shares are approximate.", "A shell's centre is the mean energy of the middle 80% of its filled states, over all its element's atoms, and its marks are the means around their 10% and 90% points. Its count includes its share of the bonds, so a formally empty shell has one too.", "What a shell has below the lowest energy that is counted, as in the 2s bands of N, O and F, is left out, so its count can be short.", "Energies are from the valence-band top, and states are counted down to −12 eV. A shell may have gaps between its marks, so its centre is a mean and needn't be a level. Weight in a distant band can pull a mark far out, and the centre too.", "The shares of the highest filled and the lowest empty state are means over any states that are degenerate with them. Those within 0.3 eV can differ, since a flatter band nearby can outweigh that state.", "The rest of the states lies in shells that aren't named, such as most elements' outer s, or in no orbital, as between the atoms.", "The remaining notes are on the crystal's structure and ground state.", "In a crystal of molecules, the gap in r²SCAN+rVV10 was typically 35 to 45% narrower than by G₀W₀ in our tests."], "structure": {"cell": {"a": 5.117, "b": 8.435, "c": 15.588, "beta": 95.67}, "sites": [["C", "2a", 0.0339, 0, 0.0812], ["C", "2a", 0.0284, 0.5604, 0.7625], ["C", "2a", 0.0678, 0.1234, 0.1533], ["C", "2a", 0.0583, 0.1178, 0.5396], ["C", "2a", 0.0758, 0.7825, 0.1915], ["C", "2a", 0.1114, 0.9052, 0.2635], ["C", "2a", 0.1744, 0.8464, 0.109], ["C", "2a", 0.1861, 0.7628, 0.6671], ["C", "2a", 0.2573, 1.0042, 0.5842], ["C", "2a", 0.2546, 0.8496, 0.882], ["C", "2a", 0.4188, 0.0857, 0.6585], ["C", "2a", 0.4257, 0.932, 0.5194], ["H", "2a", 0.0482, 0.5621, 0.5166], ["H", "2a", 0.0824, 0.653, 0.4159], ["H", "2a", 0.0346, 0.8622, 0.3222], ["H", "2a", 0.1087, 0.0484, 0.0234], ["H", "2a", 0.133, 0.2526, 0.8216], ["H", "2a", 0.1437, 0.7595, 0.057], ["H", "2a", 0.1564, 0.223, 0.5181], ["H", "2a", 0.1763, 0.4773, 0.9344], ["H", "2a", 0.1989, 0.2192, 0.3186], ["H", "2a", 0.1774, 0.6726, 0.2114], ["H", "2a", 0.2404, 0.5401, 0.7736], ["H", "2a", 0.2763, 0.1543, 0.1664], ["H", "2a", 0.2925, 0.1236, 0.7072], ["H", "2a", 0.3208, 0.9305, 0.28], ["H", "2a", 0.3046, 0.8584, 0.4737], ["H", "2a", 0.3869, 0.8672, 0.1193], ["H", "2a", 0.415, 0.3616, 0.4488], ["H", "2a", 0.4297, 0.5079, 0.3111], ["H", "2a", 0.4884, 0.6909, 0.3659], ["H", "2a", 0.4909, 0.527, 0.5169], ["O", "2a", 0.0868, 0.8833, 0.6177], ["O", "2a", 0.42, 0.7319, 0.6831], ["N", "2a", 0.0128, 0.178, 0.3048], ["N", "2a", 0.0685, 0.7659, 0.8725], ["S", "2a", 0.4906, 0.9711, 0.8987]], "relaxed_in": "r²SCAN+rVV10", "starting_structure": "a measured one from the Crystallography Open Database"}, "values": {"filled_shells": {"C 2p": {"electrons_per_atom": 2.8, "centre_eV": -4.46, "lower_mark_eV": -8.2, "upper_mark_eV": -2.2}, "H 1s": {"electrons_per_atom": 0.7, "centre_eV": -4.53, "lower_mark_eV": -9.0, "upper_mark_eV": -2.2}, "O 2p": {"electrons_per_atom": 4.6, "centre_eV": -3.42, "lower_mark_eV": -7.9, "upper_mark_eV": -0.8}, "N 2p": {"electrons_per_atom": 3.7, "centre_eV": -4.5, "lower_mark_eV": -9.9, "upper_mark_eV": -0.2}, "S 3p": {"electrons_per_atom": 4.2, "centre_eV": -1.62, "lower_mark_eV": -5.4, "upper_mark_eV": -0.1}}, "shares_within_0.3_eV_of_the_valence_band_top_percent": {"S 3p": 51, "N 2p": 30, "C 2p": 11, "O 2p": 4, "H 1s": 3, "the rest": 2}, "shares_within_0.3_eV_of_the_conduction_band_bottom_percent": {"C 2p": 45, "N 2p": 18, "S 3p": 15, "H 1s": 5, "the rest": 17}, "shares_of_the_highest_filled_state_percent": {"S 3p": 53, "N 2p": 29, "C 2p": 11, "H 1s": 3, "O 2p": 3, "the rest": 2}, "shares_of_the_lowest_empty_state_percent": {"C 2p": 44, "N 2p": 17, "S 3p": 15, "H 1s": 7, "the rest": 16}}, "ground_state": {"method": "r²SCAN+rVV10", "program": "our DFT code", "energy_above_hull_meV_per_atom": 127, "magnetic_order": "none"}, "run_times": {"this_property": ["Our DFT code, r²SCAN+rVV10 single point with density of states (74 atoms, 45 k-points, 308-point k-mesh for the density of states): 5.5 min on 16 vCPUs (Intel Xeon)."]}}